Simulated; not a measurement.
{"material": "amorphous SiO₂/largely crystalline HfO₂ with an oxide layer of 50% Be and 50% Zr", "family": "dipole layers between amorphous silica and largely crystalline hafnia", "design": {"dopant": "Zr", "codopant": "Be", "share": 50}, "added_cations_1e14_per_cm2": {"Be": 3.63, "Zr": 3.63}, "method": "Learned potentials made this structure. NEP89 quenched the two films, and PET-MAD relaxed them, and then, with every mass set to 25 u, melted the middle of the stack at 5000 K, held it at 3200 K for 4.5 ps, cooled it to 1400 K in 9 ps and then to 100 K, and relaxed it. r²SCAN at 500 eV (PAW, Γ point, dipole correction) then relaxed it for up to 12 steps, towards 0.12 eV/Å. Atoms tagged 0 stayed where the potentials put them, and those tagged 2 moved as one body. The undoped stacks' and crystalline oxides' values were calculated beforehand in the DFT code, with the same PAW files. A threshold shift is the vacuum step of a blank, which is the same stack with a layer of HfO₂, less this stack's.", "check_against_measurements": "This method missed its check: for six elements, differences between mean shifts were 0.32 V off, where 0.25 was allowed and predicting no change gives 0.44. That supports a large change's direction, and not its size. The other quantities are unchecked. No measured shift was compared for Be. No measured shift was compared for Zr.", "limits": "There is no silicon channel, gate metal or fixed charge, and the layer was put at the interface by hand. The potentials have no explicit long-range electrostatics. PET-MAD's energies favour large dipoles more than r²SCAN's do, so it probably exaggerates differences between layers. The slab's free faces can set its gap. The melt's height is fixed by an assumed volume for each oxide, which the added thickness mostly repeats.", "note": "This is one small glass. Its step scatters from glass to glass by 0.6 to 1.2 V, depending on the layer, so only the mean of many is a prediction. A state's shares are as the DFT code divides it among the atoms, and another division would give other shares.", "zero_of_the_shifts": "The blank only adds HfO₂ to HfO₂, which should shift nothing, yet its vacuum step lies 0.26 ± 0.05 V from that of the stack with no layer, for an unknown cause. So the zero of these shifts is unsure by about that much, and those from the blank were mostly more negative than the measured ones.", "threshold_shift_of_all_cells_V": {"mean": 0.034, "standard_error": 0.067, "cells": 128, "mean_from_the_stack_with_no_layer": 0.299}, "r2SCAN": {"vacuum_step_hafnia_less_silica_eV": -2.428, "slab_gap_eV": 3.921, "highest_filled_state_shares": {"Si": 0.03, "O": 0.95, "Hf": 0.0, "Be": 0.02, "Zr": 0.0}, "lowest_empty_state_shares": {"Si": 0.0, "O": 0.4, "Hf": 0.37, "Be": 0.0, "Zr": 0.24}, "threshold_shift_V": 0.575, "largest_force_left_eV_per_angstrom": 0.104, "dopants": {"Be": {"effective_coordination_number": 2.94, "oxygen_bond_angstrom": 1.545, "share_of_its_oxygens_on_Si": 0.83, "share_of_its_oxygens_on_Hf": 0.33}, "Zr": {"effective_coordination_number": 5.25, "oxygen_bond_angstrom": 2.08, "share_of_its_oxygens_on_Si": 0.21, "share_of_its_oxygens_on_Hf": 0.79}}, "Si_O_Si_bridges": 40, "oxygens_on_one_Si": 16, "O_O_bonds": 0}, "structure_from_the_learned_potentials": {"cell_angstrom": [10.5, 10.5, 28.0], "elements": "Si Si Si O O O O O Si O O O O O O O O O Si O Si O O O Si O O O O O Si O Si O O Si Si O Si Si Si O O O Si O O O Si O O Si O Si Si O O O O O O O O Si O O O Si Si O Si Si Hf O O Hf Hf O Hf O O O O O O Hf O Hf O Hf Hf O O Hf Hf O O O O Hf O O Hf O O O O Hf Hf Hf O Hf O O O O O Hf O O O O O Hf O Hf Hf O Hf O O O Hf O Hf O O O O O Hf O O O O O O O O Be Zr O Zr Zr Be Be Zr Be O O O O O O", "tags": "10100011001001011011010010101011010110001111011001101101000110010101100012212221222112122222121212221112112111221111212111212122111122222121112111111111111111111111", "positions_angstrom": [[5.482, 9.408, 10.672], [5.356, 6.507, 5.754], [5.575, 1.563, 9.098], [4.18, 5.397, 5.593], [1.628, 4.806, 5.521], [1.114, 8.47, 7.688], [5.114, 2.476, 10.364], [4.498, 4.003, 12.473], [8.049, 5.33, 5.966], [6.78, 2.412, 8.419], [10.21, 5.698, 11.912], [6.089, 2.103, 5.902], [2.906, 4.525, 7.817], [5.641, 1.499, 12.832], [0.042, 10.028, 5.889], [9.325, 4.211, 14.309], [4.936, 6.456, 12.759], [6.75, 5.894, 5.16], [2.887, 5.598, 9.073], [6.387, 8.853, 11.91], [1.043, 8.726, 6.096], [5.408, 8.109, 9.687], [2.514, 9.02, 5.536], [9.442, 9.755, 8.222], [0.751, 0.888, 9.386], [4.476, 9.098, 7.44], [3.976, 9.888, 11.137], [7.927, 3.803, 6.474], [1.618, 0.072, 12.268], [8.487, 1.21, 6.671], [8.85, 5.054, 11.143], [2.325, 1.063, 9.793], [0.017, 8.71, 8.846], [3.144, 6.536, 15.143], [3.513, 2.834, 5.88], [6.738, 1.233, 13.985], [9.349, 2.636, 14.04], [0.571, 7.324, 5.435], [4.574, 1.642, 6.253], [4.758, 7.742, 8.274], [4.713, 2.482, 11.934], [3.255, 1.844, 12.044], [6.051, 0.147, 9.765], [8.855, 3.552, 11.642], [0.358, 5.767, 5.874], [10.295, 1.719, 10.316], [0.689, 9.754, 9.869], [5.62, 6.753, 7.336], [9.351, 6.058, 8.4], [1.526, 5.606, 9.915], [8.945, 5.008, 9.528], [4.083, 9.208, 5.859], [4.016, 5.367, 10.29], [1.981, 6.655, 13.979], [9.804, 0.37, 7.093], [9.732, 7.392, 9.274], [4.896, 7.964, 5.135], [0.142, 5.61, 7.495], [4.504, 1.344, 7.858], [0.08, 2.138, 13.012], [2.459, 5.928, 12.437], [0.369, 1.413, 7.798], [4.37, 0.25, 5.435], [4.02, 5.448, 11.898], [9.456, 5.36, 5.139], [8.594, 6.592, 13.96], [3.315, 7.041, 8.44], [2.803, 0.507, 11.253], [1.033, 0.826, 13.566], [8.207, 6.273, 7.286], [3.06, 4.377, 6.194], [7.349, 2.369, 6.882], [7.904, 5.31, 15.352], [9.86, 5.142, 22.809], [6.364, 7.949, 22.864], [8.016, 10.094, 18.775], [1.114, 9.1, 22.433], [9.862, 10.392, 22.81], [8.111, 3.849, 22.438], [9.89, 3.755, 18.942], [1.112, 7.63, 21.043], [1.111, 5.106, 20.851], [2.861, 5.142, 22.805], [7.309, 10.201, 14.322], [1.67, 8.209, 13.823], [2.862, 1.266, 21.335], [4.412, 1.386, 17.272], [8.114, 9.099, 22.438], [6.359, 2.699, 22.865], [6.361, 1.263, 21.34], [1.112, 3.85, 22.433], [8.11, 2.378, 21.051], [8.156, 3.634, 16.988], [2.863, 6.516, 21.335], [8.152, 4.88, 18.765], [4.62, 10.355, 20.852], [7.956, 8.871, 17.005], [2.863, 7.952, 22.86], [4.618, 5.106, 20.853], [4.612, 3.85, 22.435], [0.949, 0.952, 17.198], [5.396, 3.997, 16.879], [0.982, 10.28, 18.778], [8.113, 7.629, 21.049], [9.765, 9.022, 18.89], [10.089, 8.514, 15.719], [8.111, 5.103, 20.855], [1.22, 4.764, 18.653], [9.985, 7.549, 17.541], [8.842, 10.194, 15.545], [4.615, 7.63, 21.047], [9.86, 1.264, 21.338], [1.022, 6.189, 17.211], [9.833, 6.282, 19.22], [0.693, 5.851, 14.361], [6.461, 3.681, 19.052], [8.111, 10.354, 20.855], [6.273, 7.589, 17.409], [6.362, 5.14, 22.812], [8.195, 0.893, 17.2], [6.415, 6.294, 19.073], [9.805, 1.065, 19.202], [1.11, 10.355, 20.851], [9.875, 2.323, 17.464], [9.865, 7.951, 22.861], [6.392, 2.318, 17.317], [4.616, 9.1, 22.436], [1.11, 2.379, 21.044], [2.608, 2.282, 16.416], [8.041, 1.98, 13.404], [6.369, 1.031, 19.076], [2.882, 6.281, 19.105], [6.364, 6.513, 21.339], [4.613, 2.38, 21.046], [9.861, 6.515, 21.337], [6.363, 10.39, 22.814], [2.864, 10.392, 22.804], [3.34, 3.676, 15.282], [2.86, 2.702, 22.859], [4.378, 8.734, 17.374], [4.722, 4.784, 18.724], [2.823, 0.546, 19.246], [9.862, 2.701, 22.862], [1.515, 8.647, 17.765], [10.418, 10.231, 14.097], [4.631, 6.195, 17.195], [2.013, 1.302, 14.74], [7.585, 5.991, 11.579], [3.011, 3.727, 18.515], [1.155, 5.757, 11.349], [4.734, 5.06, 15.254], [6.322, 9.008, 18.93], [2.845, 7.244, 17.22], [4.635, 10.364, 18.641], [9.846, 2.444, 11.483], [9.926, 5.665, 13.554], [6.811, 7.162, 12.947], [0.484, 8.82, 14.482], [9.594, 1.791, 15.41], [8.261, 6.284, 17.186], [0.996, 3.462, 16.992], [6.438, 4.513, 14.386], [6.358, 6.895, 15.371], [6.3, 1.808, 15.403]]}, "structure_after_r2SCAN": {"cell_angstrom": [10.5, 10.5, 28.0], "elements": "Si Si Si O O O O O Si O O O O O O O O O Si O Si O O O Si O O O O O Si O Si O O Si Si O Si Si Si O O O Si O O O Si O O Si O Si Si O O O O O O O O Si O O O Si Si O Si Si Hf O O Hf Hf O Hf O O O O O O Hf O Hf O Hf Hf O O Hf Hf O O O O Hf O O Hf O O O O Hf Hf Hf O Hf O O O O O Hf O O O O O Hf O Hf Hf O Hf O O O Hf O Hf O O O O O Hf O O O O O O O O Be Zr O Zr Zr Be Be Zr Be O O O O O O", "tags": "10100011001001011011010010101011010110001111011001101101000110010101100012212221222112122222121212221112112111221111212111212122111122222121112111111111111111111111", "positions_angstrom": [[5.454, 9.425, 10.662], [5.356, 6.507, 5.754], [5.567, 1.578, 9.087], [4.18, 5.397, 5.593], [1.628, 4.806, 5.521], [1.114, 8.47, 7.688], [5.062, 2.529, 10.307], [4.421, 4.025, 12.453], [8.049, 5.33, 5.966], [6.78, 2.412, 8.419], [10.146, 5.711, 11.86], [6.089, 2.103, 5.902], [2.906, 4.525, 7.817], [5.596, 1.524, 12.726], [0.042, 10.028, 5.889], [9.244, 4.247, 14.213], [4.839, 6.471, 12.753], [6.75, 5.894, 5.16], [2.862, 5.603, 9.052], [6.346, 8.871, 11.91], [1.043, 8.726, 6.096], [5.397, 8.119, 9.69], [2.514, 9.02, 5.536], [9.442, 9.755, 8.222], [0.732, 0.881, 9.369], [4.476, 9.098, 7.44], [3.946, 9.898, 11.118], [7.927, 3.803, 6.474], [1.594, 0.092, 12.228], [8.487, 1.21, 6.671], [8.792, 5.056, 11.099], [2.304, 1.079, 9.757], [0.017, 8.71, 8.846], [3.062, 6.639, 15.026], [3.513, 2.834, 5.88], [6.688, 1.27, 13.871], [9.298, 2.681, 13.907], [0.571, 7.324, 5.435], [4.574, 1.642, 6.253], [4.758, 7.742, 8.274], [4.651, 2.521, 11.867], [3.204, 1.873, 11.99], [6.037, 0.177, 9.789], [8.802, 3.555, 11.603], [0.358, 5.767, 5.874], [10.242, 1.674, 10.294], [0.696, 9.748, 9.867], [5.62, 6.753, 7.336], [9.351, 6.058, 8.4], [1.494, 5.606, 9.881], [8.929, 4.985, 9.495], [4.083, 9.208, 5.859], [3.991, 5.366, 10.265], [1.881, 6.69, 13.879], [9.804, 0.37, 7.093], [9.731, 7.389, 9.278], [4.896, 7.964, 5.135], [0.142, 5.61, 7.495], [4.504, 1.344, 7.858], [0.066, 2.209, 12.923], [2.383, 5.929, 12.381], [0.369, 1.413, 7.798], [4.37, 0.25, 5.435], [3.947, 5.465, 11.861], [9.456, 5.36, 5.139], [8.553, 6.636, 13.89], [3.315, 7.041, 8.44], [2.776, 0.519, 11.211], [0.992, 0.893, 13.481], [8.207, 6.273, 7.286], [3.06, 4.377, 6.194], [7.349, 2.369, 6.882], [7.839, 5.338, 15.26], [9.785, 5.192, 22.663], [6.288, 7.998, 22.718], [7.931, 10.159, 18.631], [1.038, 9.15, 22.287], [9.787, 10.441, 22.664], [8.036, 3.899, 22.292], [9.816, 3.827, 18.822], [1.037, 7.68, 20.897], [1.035, 5.155, 20.705], [2.786, 5.192, 22.658], [7.217, 10.244, 14.265], [1.526, 8.224, 13.661], [2.787, 1.316, 21.188], [4.366, 1.482, 17.138], [8.039, 9.148, 22.292], [6.284, 2.749, 22.719], [6.286, 1.312, 21.194], [1.036, 3.9, 22.286], [8.034, 2.428, 20.905], [8.103, 3.71, 16.866], [2.788, 6.566, 21.188], [8.079, 4.946, 18.629], [4.545, 10.405, 20.706], [7.855, 8.953, 16.869], [2.788, 8.002, 22.714], [4.542, 5.156, 20.707], [4.537, 3.899, 22.289], [0.867, 1.02, 17.066], [5.41, 4.125, 16.721], [0.907, 10.347, 18.63], [8.037, 7.679, 20.902], [9.684, 9.095, 18.732], [10.007, 8.571, 15.593], [8.036, 5.152, 20.708], [1.148, 4.838, 18.511], [9.92, 7.612, 17.402], [8.78, 10.273, 15.429], [4.539, 7.68, 20.9], [9.784, 1.313, 21.191], [0.956, 6.255, 17.08], [9.77, 6.347, 19.084], [0.629, 5.854, 14.308], [6.387, 3.743, 18.924], [8.036, 10.403, 20.709], [6.189, 7.667, 17.273], [6.286, 5.19, 22.666], [8.118, 0.973, 17.073], [6.334, 6.361, 18.938], [9.731, 1.127, 19.068], [1.035, 10.405, 20.704], [9.807, 2.398, 17.342], [9.79, 8.001, 22.715], [6.327, 2.395, 17.171], [4.54, 9.15, 22.289], [1.034, 2.428, 20.897], [2.542, 2.379, 16.311], [8.028, 1.942, 13.28], [6.295, 1.096, 18.937], [2.808, 6.338, 18.972], [6.288, 6.563, 21.192], [4.537, 2.43, 20.899], [9.786, 6.564, 21.19], [6.287, 10.44, 22.667], [2.788, 10.442, 22.657], [3.279, 3.787, 15.211], [2.785, 2.752, 22.712], [4.303, 8.812, 17.236], [4.664, 4.86, 18.565], [2.748, 0.629, 19.093], [9.787, 2.751, 22.716], [1.441, 8.713, 17.634], [10.356, 10.31, 13.999], [4.548, 6.278, 17.051], [1.969, 1.38, 14.652], [7.515, 5.981, 11.514], [2.956, 3.798, 18.332], [1.095, 5.753, 11.298], [4.673, 5.164, 15.084], [6.241, 9.075, 18.804], [2.774, 7.32, 17.076], [4.562, 10.439, 18.495], [9.806, 2.465, 11.411], [9.866, 5.702, 13.487], [6.751, 7.158, 12.888], [0.372, 8.872, 14.336], [9.533, 1.865, 15.3], [8.187, 6.362, 17.069], [0.917, 3.538, 16.873], [6.392, 4.633, 14.212], [6.292, 6.947, 15.256], [6.268, 1.923, 15.26]]}, "run_times": ["melt and quench of 2 cells with the learned potential PET-MAD, 64 runs (164 atoms): 2,131 to 5,766 s each on 4 vCPUs (AMD EPYC, Intel Xeon).", "r²SCAN relaxation, 128 runs (164 atoms): 101 to 643 s each on 16 vCPUs (AMD EPYC, Intel Xeon).", "HSE06 single point, 4 runs (164 atoms): 531 to 794 s each on 16 vCPUs (AMD EPYC, Intel Xeon)."]}